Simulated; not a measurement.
{"formula": "Ca4Al6O12S", "space_group": "I-43m", "property": "second-order optical susceptibility", "method": {"name": "r²SCAN perturbation theory to third order, for the electrons at low frequency with the ions held", "program": "The DFT code, with our own scripts for the figures over directions", "known_error": "In our tests on 17 crystals with gaps over 1.5 eV in r²SCAN, a main entry was typically 15% from the one measured with infrared light and at worst 3 times it, in NaNO₂, and small entries were far rougher."}, "notes": ["The response has local fields but no excitons, and keeps r²SCAN's own gap, which is about 4.2 eV on its k-mesh, though a mesh can miss the band edges.", "d is half of χ⁽²⁾, in Voigt's notation with x, y and z along a, b and c. Symmetry, and Kleinman's at low frequency, gives the entries that aren't listed, and all change sign in the inverted crystal.", "A powder's d is Kurtz and Perry's root mean square over orientations, which ignores phase matching. The largest d is a size, without its sign.", "Miller's ratio is the powder's d over the cube of the mean linear susceptibility.", "A direction in square brackets is a lattice vector's.", "The remaining notes are on the crystal's structure and ground state.", "The gap in r²SCAN is typically 20 to 30% too narrow, by our tests."], "values": {"powder_d_pm_per_V": 0.47, "largest_d_with_pump_and_harmonic_polarised_alike_pm_per_V": 0.65, "light_polarised_for_that_d": "along [111]", "d_pm_per_V": {"d14": -0.56}, "refractive_index": 1.636, "miller_ratio_pm_per_V": 0.101}, "structure": {"cell": {"a": 9.023}, "sites": [["Ca", "8c", 0.1777, 0.1777, 0.1777], ["Al", "12d", 0.25, 0.5, 0], ["O", "24g", 0.1461, 0.1461, 0.4253], ["S", "2a", 0, 0, 0]], "relaxed_in": "r²SCAN", "starting_structure": "a calculated one from the Materials Project"}, "ground_state": {"method": "r²SCAN", "program": "dft", "energy_above_hull_meV_per_atom": 11, "magnetic_order": "none"}, "run_times": {"this_property": ["r²SCAN DFPT Raman tensors and χ⁽²⁾ with their ground state (23 atoms, 2×2×2 k-mesh, 3×3×3 k-mesh for the density and further k-points of its own for the field's response): 33 s on 16 vCPUs (AMD EPYC)."]}}